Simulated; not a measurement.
{"formula": "Ru4PdGa5", "space_group": "P4/mmm", "property": "magnetic ground state among collinear orders", "method": {"name": "r²SCAN", "program": "dft", "known_error": "On metals with no moment on V to Ni or in an f shell in our tests, it told rightly whether a magnet has a net moment or is an antiferromagnet in 4 of 7, gave moments to 7 of 18 that have no magnetic order, and made weak magnets' moments several times too large. Its competing phases and elements may have used any of our builds. Put on one zero, their energies agreed within 0.13 meV per atom in nine of ten, but about one magnetic run in fifty ended in another state."}, "notes": ["The moments are spins alone, and a site's is that within a sphere whose radius is about 0.4 of its atom's shortest bond.", "A label such as Ru1 counts that element's sites, in the structure's order."], "caution": "Some of these results are doubtful; see the notes after them.", "values": {"magnetic_order": "ferromagnetic", "kind_of_order_is_decided_in_this_method": false, "net_moment_μB_per_formula_unit": 0.37, "magnetisation_T": 0.032, "site_moments_μB": {"Ru1": 0.04, "Ru2": 0.15}, "spin_polarisation_at_fermi_level_percent": -13, "list_of_orders": [{"order": "parallel spins", "energy_meV_per_magnetic_atom": -1.2}, {"order": "no moments", "energy_meV_per_magnetic_atom": 0}]}, "structure": {"cell": {"a": 3.022, "c": 14.947}, "sites": [["Ru", "2g", 0, 0, 0.2001], ["Ru", "2g", 0, 0, 0.4007], ["Pd", "1a", 0, 0, 0], ["Ga", "1d", 0.5, 0.5, 0.5], ["Ga", "2h", 0.5, 0.5, 0.1083], ["Ga", "2h", 0.5, 0.5, 0.3022]], "relaxed_in": "r²SCAN", "starting_structure": "a calculated one from the Alexandria database"}, "ground_state": {"method": "r²SCAN", "program": "dft", "energy_above_hull_meV_per_atom": 23}, "notes_on_the_results": {"notes": ["By their coarse meshes of k-points, the list's energies can be several meV off.", "The polarisation is averaged over about 0.1 eV, and is negative since it favours the minority spin.", "The magnetic order is undecided, since the lowest states are too close to rank with confidence. One of them has no moments, and the values are for another. DFT often gives a metal weak moments that the real one lacks, so this one's may not be real.", "No state is clearly lower than this one, of those found from eight collinear starts. The list's distances and energies, per magnetic atom, are from rougher runs with fewer k-points, on the structure relaxed from parallel spins. With the full k-points, and relaxed only where that promised a gain, the best other state lies 1.0 meV per magnetic atom higher. One rougher run, whose opposed spins are slight within the atomic spheres, ended 0.2 meV per magnetic atom above parallel spins, and isn't counted among the other states. The atoms that count as magnetic here are half of the Ru."]}}